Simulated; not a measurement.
{"formula": "CaSbO3", "space_group": "R3", "property": "elastic stiffness", "method": {"name": "r²SCAN, from the stresses under small strains with the atoms relaxed, at 0 K", "program": "dft", "known_error": "In our tests of r²SCAN on semiconductors and insulators without moments, the bulk modulus was typically 6% from the measured one (167 crystals), and the shear modulus 4%, mostly too high (57)."}, "notes": ["The values leave out spin–orbit coupling.", "The remaining notes are on the crystal's structure and ground state.", "The gap in r²SCAN is typically 20 to 30% too narrow, by our tests."], "caution": "Some of these results are doubtful; see the notes after them.", "structure": {"cell": {"a": 5.702, "c": 14.846}, "sites": [["Ca", "3a", 0, 0, 0], ["Ca", "3a", 0, 0, 0.2727], ["Sb", "3a", 0, 0, 0.4851], ["Sb", "3a", 0, 0, 0.784], ["O", "9b", 0.0703, 0.7327, 0.5519], ["O", "9b", 0.0801, 0.3774, 0.069]], "relaxed_in": "r²SCAN", "starting_structure": "a calculated one from the Open Quantum Materials Database"}, "values": {"bulk_modulus_GPa": null, "shear_modulus_GPa": null, "young_modulus_GPa": null, "poisson_ratio": null, "elastically_stable": null, "elastic_constants_GPa": null, "density_g_per_cm3": 5.0}, "ground_state": {"method": "r²SCAN", "program": "dft", "energy_above_hull_meV_per_atom": 136, "magnetic_order": "none"}, "notes_on_the_results": {"notes": ["A strain of about 1% moves atoms by up to 0.19 Å, too far for the stresses to be taken as linear in it, so there are no reliable elastic constants. The crystal is very soft along that motion, or unstable. Atoms of the site O2, counting that element's sites in the structure's order, move furthest, one of them roughly along [12−1], under the strain ε₁ = +0.2%, ε₂ = +0.8%, ε₆ = −0.9% (x along a and y in the plane of a and b).", "A linear fit to the stresses all the same gives, in GPa, C₁₁ = 60.0, C₁₂ = 191, C₁₃ = 45.2, C₃₃ = 133, C₄₄ = 25.8, C₁₄ = −18.2, C₁₅ = −53.7 (atoms relaxed under strains of about 1%, x along a and y in the plane of a and b). By those the crystal would be mechanically unstable, but such a fit can't show that it is. These numbers may be far off, and don't count as results."]}, "run_times": {"this_property": ["r²SCAN relaxation in a fixed cell for the elastic constants, 4 runs (10 atoms, 5×5×5 k-mesh): from 28 s (10 steps) to 38 s (13 steps) on 16 vCPUs (AMD EPYC), summing to 2.1 min."]}}